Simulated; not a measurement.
{"series": "Monolayers of CuInP₂S₆'s type, with X, La and Se", "what_changes": "the element X", "about": "These values are gathered from the members' own records, and the series may have further members that aren't given here. A pair of members is compared in the methods that have both. The methods disagree on it if two put it in opposite orders, each by more than any stated margin, and it's otherwise too close to tell if one is within that margin. Signs are counted likewise. A percentage is null where the mean size is within the margin. Agreement between methods doesn't show that they're right.", "quantities": [{"quantity": "the size of the polarisation, in pC/m", "methods_and_checks": ["Plane-wave PAW DFT in VASP, for free-standing layers with static nuclei, each in its method's own structure. Any values in HSE06 or the RPA are instead single points on the r²SCAN+rVV10 structures. Each layer's type of structure is assumed, and it may never have been made in that form. The cell is hexagonal, with 10 atoms. The polar shift is the height of the mobile ion (Cu or Ag) over the middle of the chalcogens' two planes. The barrier is the top of the path over the polar form, with that form's lattice held. Polarisations, energies and gaps weren't checked against measurements. r²SCAN+rVV10's polar displacements are 21% off those measured in bulk crystals."], "members": [{"member": "AgLaP₂Se₆", "note": "In r²SCAN+rVV10 and r²SCAN another form lies lower.", "r²SCAN+rVV10": 1.79, "r²SCAN": 1.48, "PBEsol": 2.11, "LDA": 2.47, "HSE06": 1.83}, {"member": "CuLaP₂Se₆", "note": "In r²SCAN+rVV10, r²SCAN, PBEsol and LDA another form lies lower.", "r²SCAN+rVV10": 0.16, "r²SCAN": 0.44, "PBEsol": 0.65, "LDA": 1.02, "HSE06": 0.14}], "agreement": {"margin": 0.1, "all methods": {"on_each_member's_sign": {"agree": 2, "disagree": 0}, "on_each_pair's_order": {"agree": 1, "disagree": 0}}, "r²SCAN against r²SCAN+rVV10": {"on_each_member's_sign": {"agree": 2, "disagree": 0}, "on_each_pair's_order": {"agree": 1, "disagree": 0}, "mean_difference": -0.015, "mean_absolute_difference_as_percent_of_the_mean_size": 30.3, "mean_absolute_difference_in_changes_between_members_as_percent_of_their_mean_size": 36.2}, "PBEsol against r²SCAN+rVV10": {"on_each_member's_sign": {"agree": 2, "disagree": 0}, "on_each_pair's_order": {"agree": 1, "disagree": 0}, "mean_difference": 0.405, "mean_absolute_difference_as_percent_of_the_mean_size": 41.5, "mean_absolute_difference_in_changes_between_members_as_percent_of_their_mean_size": 10.4}, "LDA against r²SCAN+rVV10": {"on_each_member's_sign": {"agree": 2, "disagree": 0}, "on_each_pair's_order": {"agree": 1, "disagree": 0}, "mean_difference": 0.77, "mean_absolute_difference_as_percent_of_the_mean_size": 79.0, "mean_absolute_difference_in_changes_between_members_as_percent_of_their_mean_size": 11.0}, "HSE06 against r²SCAN+rVV10": {"on_each_member's_sign": {"agree": 2, "disagree": 0}, "on_each_pair's_order": {"agree": 1, "disagree": 0}, "mean_difference": 0.01, "mean_absolute_difference_as_percent_of_the_mean_size": 3.1, "mean_absolute_difference_in_changes_between_members_as_percent_of_their_mean_size": 3.7}}}, {"quantity": "the barrier to uniform reversal with the lattice held, in meV per cell", "methods_and_checks": ["Plane-wave PAW DFT in VASP, for free-standing layers with static nuclei, each in its method's own structure. Any values in HSE06 or the RPA are instead single points on the r²SCAN+rVV10 structures. Each layer's type of structure is assumed, and it may never have been made in that form. The cell is hexagonal, with 10 atoms. The polar shift is the height of the mobile ion (Cu or Ag) over the middle of the chalcogens' two planes. The barrier is the top of the path over the polar form, with that form's lattice held. Polarisations, energies and gaps weren't checked against measurements. r²SCAN+rVV10's polar displacements are 21% off those measured in bulk crystals."], "members": [{"member": "AgLaP₂Se₆", "note": "In r²SCAN+rVV10 and r²SCAN another form lies lower.", "r²SCAN+rVV10": 110.17, "r²SCAN": 94.0, "PBEsol": 217.22, "LDA": 261.23, "HSE06": 137.93}, {"member": "CuLaP₂Se₆", "note": "In r²SCAN+rVV10, r²SCAN, PBEsol and LDA another form lies lower.", "r²SCAN+rVV10": 108.67, "r²SCAN": 124.69, "PBEsol": 116.15, "LDA": 132.37, "HSE06": 148.58}], "agreement": {"margin": 0.5, "all methods": {"on_each_member's_sign": {"agree": 2, "disagree": 0}, "on_each_pair's_order": {"agree": 0, "disagree": 1}}, "r²SCAN against r²SCAN+rVV10": {"on_each_member's_sign": {"agree": 2, "disagree": 0}, "on_each_pair's_order": {"agree": 0, "disagree": 1}, "mean_difference": -0.075, "mean_absolute_difference_as_percent_of_the_mean_size": 14.7, "mean_absolute_difference_in_changes_between_members_as_percent_of_their_mean_size": 2146.0}, "PBEsol against r²SCAN+rVV10": {"on_each_member's_sign": {"agree": 2, "disagree": 0}, "on_each_pair's_order": {"agree": 1, "disagree": 0}, "mean_difference": 57.3, "mean_absolute_difference_as_percent_of_the_mean_size": 52.3, "mean_absolute_difference_in_changes_between_members_as_percent_of_their_mean_size": 6638.0}, "LDA against r²SCAN+rVV10": {"on_each_member's_sign": {"agree": 2, "disagree": 0}, "on_each_pair's_order": {"agree": 1, "disagree": 0}, "mean_difference": 87.4, "mean_absolute_difference_as_percent_of_the_mean_size": 79.9, "mean_absolute_difference_in_changes_between_members_as_percent_of_their_mean_size": 8490.7}, "HSE06 against r²SCAN+rVV10": {"on_each_member's_sign": {"agree": 2, "disagree": 0}, "on_each_pair's_order": {"agree": 0, "disagree": 1}, "mean_difference": 33.8, "mean_absolute_difference_as_percent_of_the_mean_size": 30.9, "mean_absolute_difference_in_changes_between_members_as_percent_of_their_mean_size": 810.0}}}, {"quantity": "the energy with no polar shift over the polar form's, on that form's lattice, in meV per cell", "methods_and_checks": ["Plane-wave PAW DFT in VASP, for free-standing layers with static nuclei, each in its method's own structure. Any values in HSE06 or the RPA are instead single points on the r²SCAN+rVV10 structures. Each layer's type of structure is assumed, and it may never have been made in that form. The cell is hexagonal, with 10 atoms. The polar shift is the height of the mobile ion (Cu or Ag) over the middle of the chalcogens' two planes. The barrier is the top of the path over the polar form, with that form's lattice held. Polarisations, energies and gaps weren't checked against measurements. r²SCAN+rVV10's polar displacements are 21% off those measured in bulk crystals."], "members": [{"member": "AgLaP₂Se₆", "note": "In r²SCAN+rVV10 and r²SCAN another form lies lower.", "r²SCAN+rVV10": 110.17, "r²SCAN": 94.0, "PBEsol": 217.22, "LDA": 261.23, "HSE06": 137.93}, {"member": "CuLaP₂Se₆", "note": "In r²SCAN+rVV10, r²SCAN, PBEsol and LDA another form lies lower.", "r²SCAN+rVV10": 140.41, "r²SCAN": 165.62, "PBEsol": 128.44, "LDA": 136.44, "HSE06": 149.71}], "agreement": {"margin": 0.5, "all methods": {"on_each_member's_sign": {"agree": 2, "disagree": 0}, "on_each_pair's_order": {"agree": 0, "disagree": 1}}, "r²SCAN against r²SCAN+rVV10": {"on_each_member's_sign": {"agree": 2, "disagree": 0}, "on_each_pair's_order": {"agree": 1, "disagree": 0}, "mean_difference": 4.52, "mean_absolute_difference_as_percent_of_the_mean_size": 16.5, "mean_absolute_difference_in_changes_between_members_as_percent_of_their_mean_size": 136.8}, "PBEsol against r²SCAN+rVV10": {"on_each_member's_sign": {"agree": 2, "disagree": 0}, "on_each_pair's_order": {"agree": 0, "disagree": 1}, "mean_difference": 47.5, "mean_absolute_difference_as_percent_of_the_mean_size": 47.5, "mean_absolute_difference_in_changes_between_members_as_percent_of_their_mean_size": 393.6}, "LDA against r²SCAN+rVV10": {"on_each_member's_sign": {"agree": 2, "disagree": 0}, "on_each_pair's_order": {"agree": 0, "disagree": 1}, "mean_difference": 73.5, "mean_absolute_difference_as_percent_of_the_mean_size": 61.9, "mean_absolute_difference_in_changes_between_members_as_percent_of_their_mean_size": 512.7}, "HSE06 against r²SCAN+rVV10": {"on_each_member's_sign": {"agree": 2, "disagree": 0}, "on_each_pair's_order": {"agree": 1, "disagree": 0}, "mean_difference": 18.5, "mean_absolute_difference_as_percent_of_the_mean_size": 14.8, "mean_absolute_difference_in_changes_between_members_as_percent_of_their_mean_size": 61.0}}}, {"quantity": "the polar shift, in Å", "methods_and_checks": ["Plane-wave PAW DFT in VASP, for free-standing layers with static nuclei, each in its method's own structure. Any values in HSE06 or the RPA are instead single points on the r²SCAN+rVV10 structures. Each layer's type of structure is assumed, and it may never have been made in that form. The cell is hexagonal, with 10 atoms. The polar shift is the height of the mobile ion (Cu or Ag) over the middle of the chalcogens' two planes. The barrier is the top of the path over the polar form, with that form's lattice held. Polarisations, energies and gaps weren't checked against measurements. r²SCAN+rVV10's polar displacements are 21% off those measured in bulk crystals."], "members": [{"member": "AgLaP₂Se₆", "note": "In r²SCAN+rVV10 and r²SCAN another form lies lower.", "r²SCAN+rVV10": 0.735, "r²SCAN": 0.756, "PBEsol": 0.805, "LDA": 0.808}, {"member": "CuLaP₂Se₆", "note": "In r²SCAN+rVV10, r²SCAN, PBEsol and LDA another form lies lower.", "r²SCAN+rVV10": 1.247, "r²SCAN": 1.289, "PBEsol": 1.191, "LDA": 1.212}], "agreement": {"margin": 0.01, "all methods": {"on_each_member's_sign": {"agree": 2, "disagree": 0}, "on_each_pair's_order": {"agree": 1, "disagree": 0}}, "r²SCAN against r²SCAN+rVV10": {"on_each_member's_sign": {"agree": 2, "disagree": 0}, "on_each_pair's_order": {"agree": 1, "disagree": 0}, "mean_difference": 0.0315, "mean_absolute_difference_as_percent_of_the_mean_size": 3.2, "mean_absolute_difference_in_changes_between_members_as_percent_of_their_mean_size": 4.1}, "PBEsol against r²SCAN+rVV10": {"on_each_member's_sign": {"agree": 2, "disagree": 0}, "on_each_pair's_order": {"agree": 1, "disagree": 0}, "mean_difference": 0.007, "mean_absolute_difference_as_percent_of_the_mean_size": 6.4, "mean_absolute_difference_in_changes_between_members_as_percent_of_their_mean_size": 24.6}, "LDA against r²SCAN+rVV10": {"on_each_member's_sign": {"agree": 2, "disagree": 0}, "on_each_pair's_order": {"agree": 1, "disagree": 0}, "mean_difference": 0.019, "mean_absolute_difference_as_percent_of_the_mean_size": 5.4, "mean_absolute_difference_in_changes_between_members_as_percent_of_their_mean_size": 21.1}}}, {"quantity": "the gap, in eV", "methods_and_checks": ["Plane-wave PAW DFT in VASP, for free-standing layers with static nuclei, each in its method's own structure. Any values in HSE06 or the RPA are instead single points on the r²SCAN+rVV10 structures. Each layer's type of structure is assumed, and it may never have been made in that form. The cell is hexagonal, with 10 atoms. The polar shift is the height of the mobile ion (Cu or Ag) over the middle of the chalcogens' two planes. The barrier is the top of the path over the polar form, with that form's lattice held. Polarisations, energies and gaps weren't checked against measurements. r²SCAN+rVV10's polar displacements are 21% off those measured in bulk crystals."], "members": [{"member": "AgLaP₂Se₆", "note": "In r²SCAN+rVV10 and r²SCAN another form lies lower.", "r²SCAN+rVV10": 2.132, "r²SCAN": 2.157, "PBEsol": 1.622, "PBEsol with spin–orbit coupling": 1.572, "LDA": 1.568, "HSE06": 2.682}, {"member": "CuLaP₂Se₆", "note": "In r²SCAN+rVV10, r²SCAN, PBEsol and LDA another form lies lower.", "r²SCAN+rVV10": 1.781, "r²SCAN": 1.805, "PBEsol": 1.477, "PBEsol with spin–orbit coupling": 1.443, "LDA": 1.477, "HSE06": 2.471}], "agreement": {"margin": 0.02, "all methods": {"on_each_member's_sign": {"agree": 2, "disagree": 0}, "on_each_pair's_order": {"agree": 1, "disagree": 0}}, "r²SCAN against r²SCAN+rVV10": {"on_each_member's_sign": {"agree": 2, "disagree": 0}, "on_each_pair's_order": {"agree": 1, "disagree": 0}, "mean_difference": 0.0245, "mean_absolute_difference_as_percent_of_the_mean_size": 1.3, "mean_absolute_difference_in_changes_between_members_as_percent_of_their_mean_size": 0.3}, "PBEsol against r²SCAN+rVV10": {"on_each_member's_sign": {"agree": 2, "disagree": 0}, "on_each_pair's_order": {"agree": 1, "disagree": 0}, "mean_difference": -0.407, "mean_absolute_difference_as_percent_of_the_mean_size": 20.8, "mean_absolute_difference_in_changes_between_members_as_percent_of_their_mean_size": 58.7}, "PBEsol with spin–orbit coupling against r²SCAN+rVV10": {"on_each_member's_sign": {"agree": 2, "disagree": 0}, "on_each_pair's_order": {"agree": 1, "disagree": 0}, "mean_difference": -0.449, "mean_absolute_difference_as_percent_of_the_mean_size": 22.9, "mean_absolute_difference_in_changes_between_members_as_percent_of_their_mean_size": 63.2}, "LDA against r²SCAN+rVV10": {"on_each_member's_sign": {"agree": 2, "disagree": 0}, "on_each_pair's_order": {"agree": 1, "disagree": 0}, "mean_difference": -0.434, "mean_absolute_difference_as_percent_of_the_mean_size": 22.2, "mean_absolute_difference_in_changes_between_members_as_percent_of_their_mean_size": 74.1}, "HSE06 against r²SCAN+rVV10": {"on_each_member's_sign": {"agree": 2, "disagree": 0}, "on_each_pair's_order": {"agree": 1, "disagree": 0}, "mean_difference": 0.62, "mean_absolute_difference_as_percent_of_the_mean_size": 31.7, "mean_absolute_difference_in_changes_between_members_as_percent_of_their_mean_size": 39.9}}}]}